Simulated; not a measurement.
{"formula": "AgPt2Se3", "space_group": "P-3m1", "property": "Seebeck coefficient against doping and temperature", "of": {"carriers": "electrons"}, "method": {"name": "Boltzmann equation at a constant relaxation time, on r²SCAN's bands with spin–orbit coupling", "program": "The DFT code and BoltzTraP2 26.3.1", "known_error": "In our tests on 18 doped crystals with gaps under 1 eV in r²SCAN, it missed 76 measured coefficients by 24 μV/K in the median, and nine in ten by under 100."}, "notes": ["BoltzTraP2 interpolated the bands from 412 k-points that symmetry leaves distinct, and misses further points near the edges by about 1 meV.", "The undoped values hang on the gap, and the coefficient above all on the assumption that electrons and holes have the same relaxation time.", "Each mass is that of one parabolic band with as many electrons and the same conductivity or Seebeck coefficient. Those are of the electrons alone, and count the undoped crystal's own among them.", "The values without an axis are for grains of all orientations side by side.", "While one sign of carrier conducts, the coefficient depends on how the relaxation time changes with energy, and not on its length. The second set of values has scattering in proportion to the density of states, which in doped crystals missed measurements by more, nearly always falling short, and sometimes had the wrong sign.", "Doping only moves the Fermi level in the static crystal's bands, which is crude at 10²¹ per cm³. Phonon drag and polarons are left out, and whether the crystal can be so doped or so heated isn't calculated.", "The remaining notes are on the crystal's structure and ground state.", "r²SCAN puts Cu's and Ag's filled d levels too high, so such a compound's gap is typically 0.6 to 1.1 eV too narrow, and can close."], "caution": "Some of these results are doubtful; see the notes after them.", "values": {"net_doping_per_cm3": [1e+18, 1e+19, 1e+20, 1e+21], "seebeck_coefficient_microvolt_per_K": {"300 K": [-414, -279, -128, -40], "600 K": [-231, -250, -208, -73], "900 K": [-195, -198, -207, -98]}, "seebeck_coefficient_with_scattering_by_density_of_states_microvolt_per_K": {"300 K": [-337, -180, -57, -21], "600 K": [-232, -218, -127, -40], "900 K": [-187, -184, -156, -60]}, "seebeck_coefficient_by_axis_microvolt_per_K": {"a": {"300 K": [-422, -281, -130, -41], "600 K": [-249, -263, -212, -75], "900 K": [-210, -212, -214, -99]}, "c": {"300 K": [-372, -270, -115, -29], "600 K": [-131, -172, -185, -60], "900 K": [-102, -110, -156, -86]}}, "conductivity_over_relaxation_time_1e18_per_ohm_m_s": {"300 K": [0.17, 1.3, 12, 90], "600 K": [2.6, 3.1, 11, 86], "900 K": [9.5, 9.9, 15, 81]}, "conductivity_over_relaxation_time_by_axis_1e18_per_ohm_m_s": {"a": {"300 K": [0.22, 1.7, 16, 120], "600 K": [3.3, 4.0, 15, 120], "900 K": [12, 13, 19, 110]}, "c": {"300 K": [0.08, 0.6, 5.1, 27], "600 K": [1.2, 1.3, 4.4, 26], "900 K": [3.9, 4.0, 5.4, 24]}}, "undoped_seebeck_coefficient_microvolt_per_K": {"300 K": -350, "600 K": -228, "900 K": -194}, "undoped_seebeck_coefficient_with_scattering_by_density_of_states_microvolt_per_K": {"300 K": -397, "600 K": -233, "900 K": -187}, "undoped_seebeck_coefficient_by_axis_microvolt_per_K": {"a": {"300 K": -377, "600 K": -247, "900 K": -209}, "c": {"300 K": -216, "600 K": -126, "900 K": -101}}, "undoped_conductivity_over_relaxation_time_1e18_per_ohm_m_s": {"300 K": 0.086, "600 K": 2.5, "900 K": 9.5}, "undoped_conductivity_over_relaxation_time_by_axis_1e18_per_ohm_m_s": {"a": {"300 K": 0.11, "600 K": 3.2, "900 K": 12}, "c": {"300 K": 0.044, "600 K": 1.2, "900 K": 3.9}}, "undoped_carriers_of_each_sign_per_cm3": {"300 K": 5.5e+17, "600 K": 1.9e+19, "900 K": 8.3e+19}, "fermi_level_above_the_conduction_band_bottom_eV": {"300 K": [-0.06, 0.0, 0.09, 0.29], "600 K": [-0.05, -0.03, 0.06, 0.28], "900 K": [-0.02, -0.02, 0.03, 0.27]}, "conductivity_mass_in_electron_masses": {"300 K": [0.21, 0.21, 0.23, 0.31], "600 K": [0.24, 0.24, 0.26, 0.33], "900 K": [0.28, 0.28, 0.29, 0.35]}, "seebeck_mass_in_electron_masses": {"300 K": [0.83, 0.87, 1.1, 1.3], "600 K": [1.1, 1.1, 1.2, 1.3], "900 K": [1.2, 1.2, 1.2, 1.2]}, "highest_power_factor_over_relaxation_time_1e10_W_per_m_K2_s": {"300 K": 21, "600 K": 61, "900 K": 93}, "doping_at_that_power_factor_per_cm3": {"300 K": 2e+20, "600 K": 3e+20, "900 K": 5e+20}, "seebeck_coefficient_at_that_power_factor_microvolt_per_K": {"300 K": -94, "600 K": -133, "900 K": -147}, "with_a_coefficient_of_at_least_100_microvolt_per_K": {"highest_power_factor_over_relaxation_time_1e10_W_per_m_K2_s": {"300 K": 21}, "doping_at_that_power_factor_per_cm3": {"300 K": 2e+20}, "seebeck_coefficient_at_that_power_factor_microvolt_per_K": {"300 K": -100}}, "gap_of_these_bands_eV": 0.23}, "structure": {"cell": {"a": 7.42, "c": 5.248}, "sites": [["Ag", "2d", "1/3", "2/3", 0.3497], ["Pt", "1a", 0, 0, 0], ["Pt", "3e", 0.5, 0, 0], ["Se", "6i", 0.1729, 0.8271, 0.7605]], "relaxed_in": "r²SCAN", "starting_structure": "a calculated one, made by putting other elements into a structure from the Materials Project or the Crystallography Open Database and relaxing it with the learned potential PET-OMat"}, "ground_state": {"method": "r²SCAN", "program": "dft", "energy_above_hull_meV_per_atom": 0, "magnetic_order": "none"}, "notes_on_the_results": {"notes": ["The undoped crystal's own electrons and holes change the coefficient by 10 μV/K or more up to 10¹⁸ per cm³ at 300 K, up to 10¹⁹ at 600 K and up to 10²⁰ at 900 K, and the second set's often at heavier doping and lower temperature too. Those values hang on the gap, and on giving electrons and holes the same relaxation time. r²SCAN usually makes a gap too narrow. HSE06 gives these bands a gap of 0.55 eV.", "The bands have a gap of 0.23 eV, against a gap of 0.29 eV without spin–orbit coupling.", "Within 0.3 eV of their bottom, the conduction bands have minima at a point near k = (0, 0, 0.15) (2 valleys), at M (3 valleys, 0.03 eV higher) and at L (3 valleys, 0.10 eV higher). Here k is in the reciprocal axes of the conventional cell. Valleys with a barrier of under 15 meV between them count as one.", "The highest power factor is sought among the dopings of 10¹⁷ to 10²¹ per cm³ that give the coefficient the carriers' own sign, and leave the Fermi level within 0.5 eV of the gap. At 300 K its coefficient is under 100 μV/K in size, so the carriers' own conduction of heat would leave a poor thermoelectric."]}, "run_times": {"this_property": ["r²SCAN+SOC single point with band energies, 5 runs (12 atoms, 96 k-points): from 12 s (bands at 26 k-points) to 2.0 min (bands at 146 k-points) on 16 vCPUs, summing to 5.5 min.", "BoltzTraP2, band interpolation and Boltzmann transport (12 atoms, 11 bands, 412 irreducible k-points): 15 s on 4 vCPUs (Intel Xeon).", "BoltzTraP2, band interpolation and search for valleys (12 atoms, 11 bands, 412 irreducible k-points): 10 s on 4 vCPUs (Intel Xeon).", "Together these used 90 vCPU-minutes."]}}